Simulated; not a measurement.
{"formula": "LaY3P4", "space_group": "Cmmm", "property": "plasma frequency and Fermi velocity", "method": {"name": "r²SCAN", "program": "The DFT code and BoltzTraP2 26.3.1", "known_error": "In our tests on 28 metals, its plasma frequencies missed the measured ones by 13% in the median and were mostly too high, most of all in the magnets Fe and FeSn, at 1.7 and 2.6 times the measured."}, "notes": ["The sums over the Fermi surface are at 300 K, without spin–orbit coupling. The plasma frequency is Drude's, unscreened. All electrons are taken to have one mean free path λ, which isn't calculated. Correlations that make electrons heavier are left out."], "caution": "Some of these results are doubtful; see the notes after them.", "values": {"plasma_frequency_eV": 1.13, "rms_fermi_velocity_1e5_m_per_s": 4.32, "resistivity_times_mean_free_path_1e-16_ohm_m2": 175, "lowest_plasma_frequency_eV": 1.08, "highest_plasma_frequency_eV": 1.23, "resistivity_times_mean_free_path_along_best_axis_1e-16_ohm_m2": 153, "resistivity_times_mean_free_path_along_worst_axis_1e-16_ohm_m2": 190}, "structure": {"cell": {"a": 8.181, "b": 11.565, "c": 4.09}, "sites": [["La", "2a", 0, 0, 0], ["Y", "2b", 0.5, 0, 0], ["Y", "4f", 0.25, 0.25, 0.5], ["P", "4h", 0.2594, 0, 0.5], ["P", "4i", 0, 0.2545, 0]], "relaxed_in": "r²SCAN", "starting_structure": "a calculated one from the Alexandria database"}, "ground_state": {"method": "r²SCAN", "program": "dft", "energy_above_hull_meV_per_atom": 21, "magnetic_order": "none"}, "notes_on_the_results": {"notes": ["The plasma frequency is 1.23 eV along b, 1.09 along a and 1.08 along c, with a root mean square of 1.13. On their own k-mesh, these sums have 0.064 states per eV and atom at the Fermi level.", "The resistivity times λ is 153 × 10⁻¹⁶ Ω m² along b, 187 along a and 190 along c, with a harmonic mean of 175.", "A check of the slopes at some points suggests that the interpolation makes the plasma frequency about 3% too low.", "In this method it has few carriers, whose number rests on a slight overlap of the bands, so these figures are only rough."]}, "run_times": {"this_property": ["r²SCAN single point with band energies (8 atoms, 240 k-points, bands at 74 k-points): 14 s on 4 vCPUs (AMD EPYC).", "r²SCAN single point with band energies, 14 runs (8 atoms, 240 k-points): from 6 s (bands at 185 k-points) to 44 s (bands at 2,456 k-points) on 16 vCPUs (AMD EPYC), summing to 4.5 min.", "BoltzTraP2, band interpolation and Boltzmann transport, 4 runs (8 atoms, 5 bands): from 3 s (74 irreducible k-points) to 9 s (1,233 irreducible k-points) on 4 vCPUs (AMD EPYC), summing to 20 s.", "BoltzTraP2, band interpolation and Boltzmann transport, 2 runs (8 atoms, 5 bands): 36 s (3,372 irreducible k-points) and 6.8 min (9,826 irreducible k-points) on 32 vCPUs (AMD EPYC).", "Together these used 5.2 vCPU-hours."]}}